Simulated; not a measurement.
{"formula": "CrRuIrAl", "space_group": "F-43m", "property": "magnetic ground state among collinear orders", "method": {"name": "r²SCAN", "program": "dft", "known_error": "On insulators without a U in our tests, it told rightly whether a magnet has a net moment or is an antiferromagnet in 124 of 135, missed measured ordered moments by 0.4 μB on average, and gave an order to 9 of 22 that really have none. Its competing phases and elements may have used any of our builds. Put on one zero, their energies agreed within 0.13 meV per atom in nine of ten, but about one magnetic run in fifty ended in another state."}, "notes": ["The moments are spins alone, and a site's is that within a sphere whose radius is about 0.4 of its atom's shortest bond.", "The values with spin–orbit coupling rest on a further run, with no atom moved and the spins started along c. All the others leave it out.", "In an intermetallic compound, boride, carbide or silicide of a transition metal, the gap in r²SCAN can be too wide as well as too narrow."], "caution": "Some of these results are doubtful; see the notes after them.", "values": {"magnetic_order": "antiferromagnetic", "kind_of_order_is_decided_in_this_method": true, "net_moment_μB_per_formula_unit": 0.0, "site_moments_μB": {"Cr": [2.3, -2.3]}, "with_spin_orbit": {"sizes_of_spin_moments_μB": {"Cr": 2.3}}, "without_it_on_the_same_k_points": {"sizes_of_spin_moments_μB": {"Cr": 2.3}}, "list_of_orders": [{"order": "the ground state's order (spins opposed in 2/3 of the Cr–Cr pairs at 4.23 Å and 1/3 at 5.98 Å)", "energy_meV_per_magnetic_atom": -68}, {"order": "spins opposed in half of the Cr–Cr pairs at 4.23 Å and all at 5.98 Å", "energy_meV_per_magnetic_atom": -61}, {"order": "spins opposed in 2/3 of the Cr–Cr pairs at 4.23 Å and none at 5.98 Å", "energy_meV_per_magnetic_atom": -56}, {"order": "parallel spins", "energy_meV_per_magnetic_atom": 0}]}, "structure": {"cell": {"a": 5.977}, "sites": [["Cr", "4a", 0, 0, 0], ["Ru", "4c", 0.25, 0.25, 0.25], ["Ir", "4d", 0.75, 0.75, 0.75], ["Al", "4b", 0.5, 0.5, 0.5]], "relaxed_in": "r²SCAN", "starting_structure": "a calculated one from the Alexandria database"}, "ground_state": {"method": "r²SCAN", "program": "dft", "energy_above_hull_meV_per_atom": 0}, "notes_on_the_results": {"notes": ["By their coarse meshes of k-points, the list's energies can be several meV off.", "Spins are opposed in 2/3 of the Cr–Cr pairs at 4.23 Å and in 1/3 at 5.98 Å.", "This is the lowest state found from five collinear starts. The list's distances and energies, per Cr, are from rougher runs with fewer k-points, on the structure relaxed from parallel spins. With the full k-points, and relaxed only where that promised a gain, this state lies 68 meV per Cr below parallel spins. Relaxing this order promised next to no gain, so its structure is the one to which the parallel start relaxed. The list leaves out the state without moments, which lies at +1214. In the list, the state at 0 is a metal."]}}